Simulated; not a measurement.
{"formula": "Li2ZrF6", "space_group": "P-31m", "property": "the optical frequencies, with the atoms that move in each", "method": {"name": "lattice dynamics at Γ, starting from the crystal as relaxed in vdW-DF3-opt2", "program": "VASP 6.6.1", "run_in": "vdW-DF3-opt2", "as_run": ["VASP calculated the vibrations at Γ from displacements in vdW-DF3-opt2, for the relaxed crystal."], "in_general": "The harmonic frequencies at the zone centre of the primitive cell are calculated in the ground state's own method and magnetic order, for a metal or an insulator. They leave out the longitudinal shift, anharmonicity and the rest of the zone, so they can't show that a crystal is stable. Against 15 or more crystals' measurements, r²SCAN's and HSE06's highest frequency was typically 2 or 3% off, more if soft. Our DFT code gives the force constants, or VASP the forces on displaced atoms, from which our own scripts take them. The scripts impose the crystal's symmetry and the acoustic sum rule, and find the modes."}, "notes": ["VASP calculated the vibrations at Γ from displacements in vdW-DF3-opt2, for the relaxed crystal."], "values": {"lowest_optical_vibration_at_Γ_in_cm⁻¹": 163, "highest_vibration_at_Γ_without_the_longitudinal_shift_in_cm⁻¹": 569}, "structure": {"cell": {"a": 4.973, "c": 4.653}, "sites": [["Li", "2c", "1/3", "2/3", 0], ["Zr", "1b", 0, 0, 0.5], ["F", "6k", 0.3301, 0, 0.2436]], "relaxed_in": "vdW-DF3-opt2", "starting_structure": "a measured one from the Crystallography Open Database"}, "notes_on_the_results": {"notes": ["Optical vibrations at Γ in cm⁻¹, each with the element that has the largest share of its kinetic energy: 163 (69% F), 163 (×2, 100% F), 173 (×2, 76% F), 201 (86% F), 233 (×2, 91% F), 244 (×2, 100% F), 265 (100% F), 277 (86% Li), 291 (100% F), 311 (×2, 91% Li), 333 (76% Li), 383 (×2, 90% Li), 446 (×2, 72% F), 474 (×2, 91% F), 487 (55% F), 569 (100% F). In a polar crystal these are the transverse frequencies.", "Each element's frequency in cm⁻¹, if one of its atoms moved in every primitive cell, all in step, with the other atoms held, as a root mean square over sites and directions: Li 338, Zr 261 and F 312. The root mean square of all the frequencies at Γ, with the three acoustic ones as zero, is 313 cm⁻¹."]}, "run_times": {"this_calculation": ["VASP, vdW-DF3-opt2 forces in one displaced cell for Γ phonons, 8 runs (9 atoms, 5×5×5 k-mesh): 43 to 86 s each on 16 vCPUs (AMD EPYC), summing to 8.6 min."]}}